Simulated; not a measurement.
{"formula": "Sc12Os3Br16", "space_group": "P-1", "property": "electric field gradients and quadrupole couplings", "method": {"name": "r²SCAN+rVV10", "program": "dft", "known_error": "These runs use the DFT code's usual PAW data, as the ground state did."}, "notes": ["The gradients are for atoms at rest. Vzz is the tensor's principal value of largest size. A coupling is the size of eQVzz/h, for the isotope's tabulated quadrupole moment Q (Stone, IAEA, INDC(NDS)-0833, 2021). A site's number counts its element's sites in the structure's order.", "Spin–orbit coupling is left out, which can move the gradients at and beside Os. In our tests it moved some heavy elements' by next to nothing, and Bi's in Bi₂Se₃ by over half.", "The gradients are those of the magnetic state, whose order, uneven filling of the orbitals or slight distortion can give a site a gradient or an asymmetry that the structure's symmetry forbids. Where it makes a site's atoms differ, the largest is given. An NQR line leaves out the hyperfine field of that order, which would split it.", "The remaining notes are on the crystal's structure and ground state.", "r²SCAN+rVV10 can choose the wrong magnetic order, or give one to a crystal that really has none."], "caution": "Some of these results are doubtful; see the notes after them.", "structure": {"cell": {"a": 9.005, "b": 10.489, "c": 11.153, "alpha": 116.7, "beta": 102.26, "gamma": 102.1}, "sites": [["Sc", "2i", 0.0729, 0.7445, 0.8446], ["Sc", "2i", 0.1341, 0.0374, 0.8117], ["Sc", "2i", 0.2202, 0.9621, 0.1876], ["Sc", "2i", 0.2816, 0.2562, 0.1549], ["Sc", "2i", 0.3974, 0.843, 0.7531], ["Sc", "2i", 0.4543, 0.7902, 0.0231], ["Os", "1a", 0, 0, 0], ["Os", "2i", 0.3379, 1.0002, 0.9987], ["Br", "2i", 0.0687, 0.7439, 0.5962], ["Br", "2i", 0.0767, 0.9125, 0.3548], ["Br", "2i", 0.1655, 0.6548, 0.0351], ["Br", "2i", 0.2003, 0.499, 0.2964], ["Br", "2i", 0.3151, 0.3428, 0.9569], ["Br", "2i", 0.3313, 0.5682, 0.7374], ["Br", "2i", 0.4034, 0.2572, 0.4036], ["Br", "2i", 0.4466, 0.0639, 0.6836]], "relaxed_in": "r²SCAN+rVV10", "starting_structure": "a guess, made by putting other elements into another crystal's structure, and relaxing or resizing it with learned potentials"}, "values": {"sites": {"Sc1": {"Vzz_1e21_V_per_m2": -4.44, "asymmetry": 0.13, "isotope": "45Sc", "quadrupole_coupling_size_MHz": 23.6, "highest_NQR_line_MHz": 5.05}, "Sc2": {"Vzz_1e21_V_per_m2": -4.71, "asymmetry": 0.09, "isotope": "45Sc", "quadrupole_coupling_size_MHz": 25.1, "highest_NQR_line_MHz": 5.37}, "Sc3": {"Vzz_1e21_V_per_m2": -4.64, "asymmetry": 0.07, "isotope": "45Sc", "quadrupole_coupling_size_MHz": 24.7, "highest_NQR_line_MHz": 5.28}, "Sc4": {"Vzz_1e21_V_per_m2": -4.58, "asymmetry": 0.09, "isotope": "45Sc", "quadrupole_coupling_size_MHz": 24.4, "highest_NQR_line_MHz": 5.22}, "Sc5": {"Vzz_1e21_V_per_m2": 1.69, "asymmetry": 0.9, "isotope": "45Sc", "quadrupole_coupling_size_MHz": 9.01, "highest_NQR_line_MHz": 1.76}, "Sc6": {"Vzz_1e21_V_per_m2": 2.22, "asymmetry": 0.65, "isotope": "45Sc", "quadrupole_coupling_size_MHz": 11.8, "highest_NQR_line_MHz": 2.41}, "Os1": {"Vzz_1e21_V_per_m2": 1.58, "asymmetry": 0.74, "Vzz_axis": "towards a neighbouring Os", "isotope": "189Os", "quadrupole_coupling_size_MHz": 33.0, "highest_NQR_line_MHz": 17.9}, "Os2": {"Vzz_1e21_V_per_m2": -31.5, "asymmetry": 0.03, "Vzz_axis": "along a (towards a neighbouring Os)", "isotope": "189Os", "quadrupole_coupling_size_MHz": 655, "highest_NQR_line_MHz": 328}, "Br1": {"Vzz_1e21_V_per_m2": 5.51, "asymmetry": 0.38, "isotope": "79Br", "quadrupole_coupling_size_MHz": 41.2, "highest_NQR_line_MHz": 21.1}, "Br2": {"Vzz_1e21_V_per_m2": -10.0, "asymmetry": 0.62, "isotope": "79Br", "quadrupole_coupling_size_MHz": 74.9, "highest_NQR_line_MHz": 39.8}, "Br3": {"Vzz_1e21_V_per_m2": 5.86, "asymmetry": 0.46, "isotope": "79Br", "quadrupole_coupling_size_MHz": 43.7, "highest_NQR_line_MHz": 22.6}, "Br4": {"Vzz_1e21_V_per_m2": -10.2, "asymmetry": 0.64, "isotope": "79Br", "quadrupole_coupling_size_MHz": 76.4, "highest_NQR_line_MHz": 40.7}, "Br5": {"Vzz_1e21_V_per_m2": 6.19, "asymmetry": 0.34, "isotope": "79Br", "quadrupole_coupling_size_MHz": 46.2, "highest_NQR_line_MHz": 23.5}, "Br6": {"Vzz_1e21_V_per_m2": 6.24, "asymmetry": 0.64, "isotope": "79Br", "quadrupole_coupling_size_MHz": 46.6, "highest_NQR_line_MHz": 24.8}, "Br7": {"Vzz_1e21_V_per_m2": 6.74, "asymmetry": 0.29, "isotope": "79Br", "quadrupole_coupling_size_MHz": 50.3, "highest_NQR_line_MHz": 25.5}, "Br8": {"Vzz_1e21_V_per_m2": 6.32, "asymmetry": 0.53, "isotope": "79Br", "quadrupole_coupling_size_MHz": 47.2, "highest_NQR_line_MHz": 24.7}}}, "ground_state": {"method": "r²SCAN+rVV10", "program": "dft", "energy_above_hull_meV_per_atom": 32, "magnetic_order": "ferrimagnetic", "kind_of_order_is_decided_in_this_method": false}, "notes_on_the_results": {"notes": ["By Löwdin's projections in the DFT code, Os1's d orbitals hold 7.07 electrons, and dxy + dx²−y² − (dxz + dyz)/2 − dz² is +0.10, with z along the axis of Vzz; Os2's d orbitals hold 7.23 electrons, and dxy + dx²−y² − (dxz + dyz)/2 − dz² is +0.11, with z along the axis of Vzz. These counts move charge from anions to cations, so they compare only between sites with like neighbours, and to about 0.03 electron. A positive imbalance makes Vzz more positive, but uneven p orbitals, which aren't counted, often outweigh it.", "We haven't compared a gradient at Os1 and Os2 with measurement, so the known error doesn't cover it.", "Where the asymmetry is near 1, Vzz's sign and axis say little.", "The remaining notes are on the crystal's structure and ground state.", "The magnetic order is undecided, since the lowest states are too close to rank with confidence.", "The ground state's band edges weren't searched for again with spin–orbit coupling, so its gap with that may be too wide.", "In r²SCAN+rVV10, a gap as narrow as this crystal's is often half the real one, or less."]}, "run_times": {"this_property": ["r²SCAN+rVV10 single point with electric field gradients (31 atoms, 4×4×4 k-mesh, spin-polarised): 3.7 min on 16 vCPUs (Intel Xeon).", "r²SCAN+rVV10 single point (31 atoms, 4×4×4 k-mesh, spin-polarised): 5.4 min on 16 vCPUs (Intel Xeon).", "Together these used 2.4 vCPU-hours."]}}